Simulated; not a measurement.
{"defect": "interstitial H", "place": "1.0 Å into the amorphous SiO₂ from interface 2, relaxed Si₀.₅Ge₀.₅(001) under SiO₂", "stack": "SiO₂ on relaxed Si₀.₅Ge₀.₅(001)", "series": ["interstitial H beside site 153 in a stack of SiO₂ on relaxed Si₀.₅Ge₀.₅(001), and in stacks of the same bonding, by the channel's share of Ge"], "model": "The clean cell has 212 atoms and is 11.1 × 11.1 Å in the plane. It repeats 18 Å of Si₀.₅Ge₀.₅ and 12 Å of amorphous SiO₂, with no vacuum. In the plane the Si₀.₅Ge₀.₅ has r²SCAN's lattice constant (a = 5.550 Å). The alloy is ordered, but its atoms that bond to the film's anions are all Si, and those that bear H are Ge. Its band edges are those of a 16-atom cell, which in r²SCAN lay within 0.06 eV (about 10% of the gap) of the mean of six random 64-atom ones. The film is one small, fully bonded network of about 2.2 g/cm³, which stands in for the glass. The channel's atoms with one, two and three bonds to O number 5, 2 and 1 at interface 1, and 4, 3 and 2 at interface 2. The cell is one of 48 networks that were annealed by switching bonds under a model of springs, with four H atoms on chosen sorts of site. The learned potential PET-MAD relaxed the lowest, and r²SCAN chose among eight for a low energy, a clean gap, a small field in the channel and a usual density. The cell was aged until 47 anneals and pushes with PET-MAD proposed nothing that r²SCAN put 0.01 eV lower. r²SCAN then relaxed its atoms and its period. A real interface has many local structures, and this is only one.", "method": "Plane-wave PAW DFT in our DFT code, with waves that fade out about a cutoff of 510 eV and end at 561, the one k-point (¼, ¼, ¼) and 0.01 eV of Gaussian smearing. The meta-GGA r²SCAN and the screened hybrid HSE06 each relaxed all the atoms, at a fixed lattice. The learned potential PET-MAD, which knows no charge, relaxed 74 starts near this site and proposed 32 forms. Rough neutral single points, and then the relaxed states' orbitals, suggested which charges could be stable with the Fermi level between about -1.6 and 2.5 eV on HSE06's scale below. No charge past ±4 was tried, nor past ±2 in a cell that differs from the clean one only by an O atom or an added H. r²SCAN relaxed the likeliest forms, and some that were built by rule, with the charge +1, 0 or −1. In each charge that it held, it also relaxed any new form among the lowest two that another learned potential found from those forms and 32 or more distortions. That search had two rounds, whose starts and forms are counted together, repeats included. The second had more and other distortions, and handed up to twice as many forms to r²SCAN. HSE06 relaxed the lowest of them and further starts, with the charge +1, 0 or −1. Each charge's lowest state was then solved again, in every functional, with a free spin and a search for lower electronic states. A charge counts only if it stays at the defect. Its periodic images are removed by this study's own solution of Komsa and Pasquarello's model, with a Gaussian charge and a fitted dipole between layers of calculated permittivity, lined up at the far atoms. As a check, HSE06 relaxed each state again in a cell of twice the area, without that search. A layer's band edges are calculated apart, in the same functional on a k-mesh, and lined up by the potential at its inner atoms. They are the bulk material's, and lack a thin layer's confinement, though a monolayer's are those of the lone sheet. A crystal's have r²SCAN's shift from spin–orbit coupling, which nothing else has, and a glass's lie in the tails of its bands. No energy has vibrations or temperature.", "known_errors": "Against 10 measured levels of dangling bonds at Si and SiC under SiO₂, HSE06 was 0.58 eV off on average (28% of the gap). That failed our check, as it did no better between like cases than predicting no change. On Si its +1/0 levels were on average 0.31 eV too low (28%), and its 0/−1 levels 0.13 eV too high (12%). On SiC those of a C adatom over a second-layer C, which may not be the measured centre, were 2.01 eV too high (62%). Against 46 measured levels of main-group defects in bulk crystals, placed in the middle of such stacks' channels, HSE06 gave a value for 43, and was 0.13 eV off on average (7% of the gap). That missed our marks, but beat predicting no change between like cases. Against 24 measured levels of transition metals placed likewise, HSE06 was 0.18 eV off on average (13% of the gap). That passed our check. Against 9 measured levels in insulators, which are less surely assigned, HSE06 gave a value for 7, and was 0.54 eV off on average (8% of the insulator's calculated gap), mostly too low. That missed our marks, but beat predicting no change between like cases. Against 36 measured valence offsets at insulators, HSE06 was 0.73 eV off on average (36% of their size), mostly too low. That missed our marks, but beat predicting no change between like cases. HSE06's isotropic hyperfine couplings were a median of 22% from 9 measured ones. That missed our marks, but beat predicting no change between like cases. This stack's HSE06 barrier for electrons from Si₀.₅Ge₀.₅ into amorphous SiO₂, as a mean over its interfaces, is 0.82 eV (27%) under one laboratory's measurement. A 4×4 k-mesh moved r²SCAN's formation energies of seven defects by up to 0.03 eV (about 1%) in a stack on Si that is 12 Å wide, and a Si vacancy's by 0.18 eV (about 5%) in one of 11 Å. The search for forms had one round unless the method says two, and it can miss a lower one, above all in a glass. After one round, a harder search put some charge over 0.1 eV lower in r²SCAN in 18 of 70 random defects, by 0.55 eV on average (19% of those formation energies) and up to 1.3. After two, a third round did so in 8 of 50 others, by 0.47 eV on average (23% of those formation energies) and up to 1.0. A state with fewer than two unpaired electrons had our DFT code's light search for lower electronic states, and its standard one lowered none of 180 such states. In 139 defects, VASP's r²SCAN levels on the same structures differed by 0.02 eV on average (0.8% of the first layer's HSE06 gap).", "notes": ["In charge −1 the atoms ended in different forms in HSE06 and r²SCAN, so part of their difference is one of structure.", "The defect may have further levels in its own layer's wider gap, since a charge whose orbital lies in the bands of Si₀.₅Ge₀.₅ can't be kept on it here."], "conventions": "Edges, levels and orbitals count from each functional's own valence edge of Si₀.₅Ge₀.₅, where that layer comes nearest to the defect. A formation energy has the Fermi level there, and exchanges atoms with H₂ molecules. Atoms keep their numbers in the clean stack. The near atoms' places count from the defect's centre, with z across the layers. Each is at its periodic image nearest that, so a bond may cross the cell's edge. An IAO charge is an atom's charge in our DFT code's intrinsic atomic orbitals. A distortion includes any shift of whole layers against each other, which so small a cell can exaggerate.", "band_edges_eV": {"HSE06": {"Si₀.₅Ge₀.₅": {"valence": 0.0, "conduction": 0.93}, "amorphous SiO₂": {"valence": -4.26, "conduction": 3.21}}, "HISS": {"Si₀.₅Ge₀.₅": {"valence": 0.0, "conduction": 1.18}, "amorphous SiO₂": {"valence": -4.79, "conduction": 3.75}}, "TASK": {"Si₀.₅Ge₀.₅": {"valence": 0.0, "conduction": 0.9}, "amorphous SiO₂": {"valence": -4.02, "conduction": 4.47}}, "r²SCAN": {"Si₀.₅Ge₀.₅": {"valence": 0.0, "conduction": 0.6}, "amorphous SiO₂": {"valence": -3.64, "conduction": 2.72}}, "G₀W₀ from HSE06, in the bulk crystal, on HSE06's scale, with no like correction to the defect's levels": {"known_error": "G₀W₀'s edges aren't shown to be better than the hybrids'. It has no vertex terms or vibrations, its gap of Si is 1.41 eV, or 26% over the 1.12 measured at room temperature, and a start from r²SCAN made seven crystals' gaps 6 to 15% narrower.", "Si₀.₅Ge₀.₅": {"valence": -0.55, "conduction": 0.62}}}, "lowest held charges as the Fermi level rises through the gap of Si₀.₅Ge₀.₅": {"HSE06": ["+1", "−1"], "HISS": ["+1", "0", "−1"], "TASK": ["+1", "0", "−1"], "r²SCAN": ["+1", "−1"]}, "charge_transition_levels": [{"charges": "+1/0", "eV": {"HSE06": 0.58, "HISS": 0.77, "TASK": 0.35, "r²SCAN": 0.33}, "against Si₀.₅Ge₀.₅": {"in the gap": ["HSE06", "HISS", "TASK", "r²SCAN"]}, "in_HSE06": {"both_charges_can_be_the_lowest": false, "mass_weighted_distortion_angstrom_root_u": 4.5, "note": "The two charges differ in their bonds, so the distortion and any relaxation energy include that rebonding, which may have a barrier.", "from the edges of Si₀.₅Ge₀.₅, eV": {"over_valence": 0.58, "under_conduction": 0.34}, "from the edges of amorphous SiO₂, eV": {"over_valence": 4.85, "under_conduction": 2.62}, "at the fixed atoms of charge +1": {"vertical_level_eV": 0.91, "relaxation_energy_eV": 0.32}, "at the fixed atoms of charge 0": {"vertical_level_eV": 0.08, "relaxation_energy_eV": 0.51}, "eV in a cell of twice the area": 0.64}}, {"charges": "+1/−1", "eV": {"HSE06": 0.58, "HISS": 0.82, "TASK": 0.41, "r²SCAN": 0.33}, "against Si₀.₅Ge₀.₅": {"in the gap": ["HSE06", "HISS", "TASK", "r²SCAN"]}, "in_HSE06": {"both_charges_can_be_the_lowest": true, "mass_weighted_distortion_angstrom_root_u": 8.2, "note": "The two charges differ in their bonds, so the distortion and any relaxation energy include that rebonding, which may have a barrier.", "from the edges of Si₀.₅Ge₀.₅, eV": {"over_valence": 0.58, "under_conduction": 0.35}, "from the edges of amorphous SiO₂, eV": {"over_valence": 4.84, "under_conduction": 2.63}, "eV in a cell of twice the area": 0.65}}, {"charges": "0/−1", "eV": {"HSE06": 0.57, "HISS": 0.87, "TASK": 0.48, "r²SCAN": 0.32}, "against Si₀.₅Ge₀.₅": {"in the gap": ["HSE06", "HISS", "TASK", "r²SCAN"]}, "in_HSE06": {"both_charges_can_be_the_lowest": false, "mass_weighted_distortion_angstrom_root_u": 4.3, "from the edges of Si₀.₅Ge₀.₅, eV": {"over_valence": 0.57, "under_conduction": 0.36}, "from the edges of amorphous SiO₂, eV": {"over_valence": 4.83, "under_conduction": 2.64}, "at the fixed atoms of charge −1": {"vertical_level_eV": 0.17, "relaxation_energy_eV": 0.4}, "eV in a cell of twice the area": 0.66}}], "U = E(q+1) + E(q−1) − 2E(q), in eV, by q": {"0": {"HSE06": -0.01, "HISS": 0.1, "TASK": 0.13, "r²SCAN": -0.02}}, "charge_states": [{"charge": "+1", "formation_energy_eV": {"HSE06": 0.87, "HISS": 0.75, "r²SCAN": 1.04}, "in_HSE06": {"net_spin_moment_mu_B": 0, "atoms": [{"atom": "H213", "bonds_angstrom": {"Si108": 1.528, "Ge3": 1.851}, "bond_angles_degrees": [124.9], "iao_charge": -0.15}, {"atom": "Ge3", "bonds_angstrom": {"H109": 1.535, "H213": 1.851, "Si12": 2.368, "Ge11": 2.426}, "bond_angles_degrees": [82.7, 108.6, 112.5, 112.8, 113.4, 120.6], "iao_charge": 0.28, "iao_charge_in_the_clean_stack": -0.03}, {"atom": "Si108", "bonds_angstrom": {"H213": 1.528, "O211": 1.591, "O163": 1.597, "O172": 1.601}, "bond_angles_degrees": [103.0, 105.9, 109.4, 111.8, 112.3, 113.5], "iao_charge": 1.65, "iao_charge_in_the_clean_stack": 1.45}], "new_bonds_angstrom": {"Ge3–H213": 1.85, "Si108–H213": 1.53}, "broken_bonds_angstrom": {"Ge3–Si108": 3.0}, "largest_move_of_a_host_atom_angstrom": {"within 5 Å": 0.46, "beyond": 0.26}, "included_correction_for_periodic_images_eV": 0.05, "near_atoms_angstrom": {"H213": [0.02, -0.03, 0.18], "Si108": [-1.3, -0.69, -0.19], "Ge3": [0.55, 0.38, 1.91], "H109": [1.52, 1.31, 1.18], "O211": [-0.88, -1.71, -1.34], "O172": [-2.32, 0.42, -0.73], "O163": [-1.81, -1.44, 1.13], "O200": [-0.72, 2.4, -0.84], "Si136": [-2.3, 2.03, -0.86], "Ge11": [-1.27, 1.55, 3.01], "O177": [1.57, 2.56, -2.09], "Si12": [1.65, -1.42, 2.98], "Si122": [0.11, 3.19, -1.99], "Si131": [-1.92, -2.79, -2.0], "O168": [3.02, -2.68, 0.16], "O207": [-3.09, 2.63, 0.41], "Si6": [-2.77, -2.55, 1.88]}}, "change of HSE06's formation energy in a cell of twice the area, eV": -0.01, "higher_forms_without_the_electronic_search": {"r²SCAN": [{"eV_higher": 0.66, "net_spin_moment_mu_B": 0, "new_bonds_angstrom": {"O162–H213": 1.01}}, {"eV_higher": 0.74, "net_spin_moment_mu_B": 0, "new_bonds_angstrom": {"O149–H213": 1.03}}, {"eV_higher": 0.9, "net_spin_moment_mu_B": 0, "new_bonds_angstrom": {"O153–H213": 1.0}}, {"eV_higher": 0.94, "net_spin_moment_mu_B": 0, "new_bonds_angstrom": {"O203–H213": 1.0}}]}}, {"charge": "0", "formation_energy_eV": {"HSE06": 1.45, "HISS": 1.52, "r²SCAN": 1.38}, "in_HSE06": {"net_spin_moment_mu_B": 1, "atoms": [{"atom": "H213", "bonds_angstrom": {"Si108": 1.458}, "iao_charge": -0.16}, {"atom": "Ge3", "bonds_angstrom": {"H109": 1.531, "Si12": 2.349, "Ge11": 2.411}, "bond_angles_degrees": [117.5, 120.7, 120.9], "iao_charge": 0.06, "iao_charge_in_the_clean_stack": -0.03}, {"atom": "Si108", "bonds_angstrom": {"H213": 1.458, "O211": 1.607, "O163": 1.618, "O172": 1.629}, "bond_angles_degrees": [106.4, 109.1, 109.4, 110.2, 110.4, 111.2], "iao_charge": 1.55, "iao_charge_in_the_clean_stack": 1.45}], "new_bonds_angstrom": {"Si108–H213": 1.46}, "broken_bonds_angstrom": {"Ge3–Si108": 3.45}, "largest_move_of_a_host_atom_angstrom": {"within 5 Å": 0.86, "beyond": 0.42}, "hirshfeld_spins": {"Ge3": 0.38}, "hyperfine_couplings_MHz": [{"atom": "Ge3", "isotope": "Ge-73", "isotropic": -92.9, "principal_values": [-137.0, -71.1, -70.5]}, {"atom": "Si19", "isotope": "Si-29", "isotropic": -70.2, "principal_values": [-72.8, -71.6, -66.1]}, {"atom": "Ge20", "isotope": "Ge-73", "isotropic": -43.9, "principal_values": [-45.4, -44.5, -41.7]}, {"atom": "Si12", "isotope": "Si-29", "isotropic": -40.7, "principal_values": [-43.4, -39.5, -39.2]}], "localised_orbitals": [{"eV": 0.08, "spin": "up", "filling": 1.0, "share_on_the_near_atoms": 0.49, "largest_shares": {"Ge3": 0.29, "Ge31": 0.05, "H109": 0.05, "Ge11": 0.05}}], "included_correction_for_periodic_images_eV": 0.0, "near_atoms_angstrom": {"H213": [0.0, 0.0, 0.0], "Si108": [-1.27, -0.65, -0.29], "H109": [1.48, 1.21, 0.89], "Ge3": [0.82, 0.64, 2.14], "O211": [-0.98, -1.72, -1.45], "O163": [-1.81, -1.42, 1.03], "O172": [-2.38, 0.42, -0.81], "O200": [-0.75, 2.42, -0.85], "Si136": [-2.34, 2.03, -0.88], "Ge11": [-1.26, 1.55, 2.97], "O177": [1.56, 2.56, -2.09], "Si12": [1.66, -1.38, 3.0], "Si122": [0.09, 3.19, -1.99], "O168": [2.97, -2.67, 0.18], "Si131": [-1.99, -2.85, -2.01], "O207": [-3.11, 2.64, 0.39], "Si6": [-2.74, -2.51, 1.84]}}, "change of HSE06's formation energy in a cell of twice the area, eV": 0.05, "higher_forms_without_the_electronic_search": {"r²SCAN": [{"eV_higher": 0.88, "net_spin_moment_mu_B": 1}, {"eV_higher": 0.96, "net_spin_moment_mu_B": 1}]}}, {"charge": "−1", "formation_energy_eV": {"HSE06": 2.02, "HISS": 2.39, "r²SCAN": 1.7}, "in_HSE06": {"net_spin_moment_mu_B": 0, "atoms": [{"atom": "H213", "bonds_angstrom": {"Si108": 1.446}, "iao_charge": -0.15}, {"atom": "Ge3", "bonds_angstrom": {"H109": 1.558, "Si12": 2.421, "Ge11": 2.491}, "bond_angles_degrees": [107.7, 108.2, 115.3], "iao_charge": -0.12, "iao_charge_in_the_clean_stack": -0.03}, {"atom": "Si108", "bonds_angstrom": {"H213": 1.446, "O211": 1.615, "O163": 1.618, "O172": 1.637}, "bond_angles_degrees": [106.6, 107.9, 108.5, 110.0, 111.8, 111.8], "iao_charge": 1.53, "iao_charge_in_the_clean_stack": 1.45}], "new_bonds_angstrom": {"Si108–H213": 1.45}, "broken_bonds_angstrom": {"Ge3–Si108": 3.8}, "largest_move_of_a_host_atom_angstrom": {"within 5 Å": 1.23, "beyond": 0.42}, "localised_orbitals": [{"eV": 0.25, "spin": "both", "filling": 1.0, "share_on_the_near_atoms": 0.47, "largest_shares": {"Ge3": 0.27, "Ge11": 0.06, "H109": 0.06, "Ge31": 0.05}}], "included_correction_for_periodic_images_eV": -0.03, "near_atoms_angstrom": {"H213": [0.0, 0.0, -0.01], "Si108": [-1.27, -0.64, -0.28], "H109": [1.42, 1.01, 0.65], "O211": [-1.01, -1.71, -1.46], "O163": [-1.83, -1.44, 1.02], "O172": [-2.39, 0.42, -0.8], "Ge3": [1.14, 0.95, 2.18], "O200": [-0.76, 2.42, -0.86], "Si136": [-2.34, 2.03, -0.87], "Ge11": [-1.19, 1.5, 2.87], "Si12": [1.63, -1.29, 2.96], "O177": [1.56, 2.58, -2.1], "Si122": [0.09, 3.2, -1.98], "O168": [2.96, -2.66, 0.2], "Si131": [-2.01, -2.85, -2.0], "O207": [-3.11, 2.66, 0.4], "Si6": [-2.75, -2.51, 1.85]}}, "change of HSE06's formation energy in a cell of twice the area, eV": 0.14, "higher_forms_without_the_electronic_search": {"r²SCAN": [{"eV_higher": 0.07, "net_spin_moment_mu_B": 0, "new_bonds_angstrom": {"Si132–H213": 1.47}}, {"eV_higher": 0.32, "net_spin_moment_mu_B": 0, "new_bonds_angstrom": {"Si124–H213": 1.51}}, {"eV_higher": 0.37, "net_spin_moment_mu_B": 0, "new_bonds_angstrom": {"Si134–H213": 1.5}}, {"eV_higher": 0.67, "net_spin_moment_mu_B": 0, "new_bonds_angstrom": {"Si129–H213": 1.53}}, {"eV_higher": 0.73, "net_spin_moment_mu_B": 0, "new_bonds_angstrom": {"Si130–H213": 1.53}}, {"eV_higher": 0.77, "net_spin_moment_mu_B": 0, "new_bonds_angstrom": {"Si116–H213": 1.72, "Si129–H213": 1.71}}, {"eV_higher": 0.87, "net_spin_moment_mu_B": 0, "new_bonds_angstrom": {"Si135–H213": 1.51}}]}}], "agreement_of_the_functionals": {"formation_energies_of_one_sign": "3 of 3"}, "run_times": ["r²SCAN relaxation in our DFT code (212 atoms): 49 s on 16 vCPUs (AMD EPYC).", "search of the defect's forms with the learned potential PET-MAD, 2 runs (213 atoms): 309 to 379 s each on 16 vCPUs (AMD EPYC).", "r²SCAN single point with a search for lower states in our DFT code (212 atoms): 142 s on 16 vCPUs (AMD EPYC).", "r²SCAN rough single points on the proposed forms in our DFT code, 5 runs (213 atoms): 80 to 167 s each on 16 vCPUs (AMD EPYC, AMD EPYC 9755, Intel Xeon).", "r²SCAN relaxation in our DFT code, 31 runs (212 to 213 atoms): 10 to 21 s each on one H100.", "relaxations with a learned potential, and not DFT, 6 runs (213 atoms): 7 to 19 s each on one shared H100.", "r²SCAN single point with a search for lower states in our DFT code, 3 runs (213 atoms): 11 to 13 s each on one H100.", "HSE06 relaxation in our DFT code (212 atoms): 384 s on 16 vCPUs (AMD EPYC).", "HSE06 single point with a search for lower states in our DFT code, 7 runs (212 to 213 atoms): 33 to 40 s each on one H100.", "HSE06 relaxation in our DFT code, 7 runs (213 to 425 atoms): 14 to 82 s each on one H100.", "HISS single point with a search for lower states in our DFT code, 3 runs (213 atoms): 48 to 49 s each on one H100.", "HISS single point with a search for lower states in our DFT code (212 atoms): 56 s on one H200.", "TASK single point with a search for lower states in our DFT code, 3 runs (213 atoms): 12 to 13 s each on one H100.", "TASK single point with a search for lower states in our DFT code (212 atoms): 108 s on 16 vCPUs (AMD EPYC).", "HSE06 relaxation in our DFT code (424 atoms): 531 s on 60 vCPUs (AMD EPYC)."]}